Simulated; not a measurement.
{"series": "on several surfaces: first HfCp(NMe₂)₃ binds at X–H and loses NMe₂ as HNMe₂; then the grafted group loses NMe₂ as HNMe₂ to another X–H; and in this step the grafted group loses NMe₂ as HNMe₂ to another X–H", "what_changes": "the surface", "about": "These values are gathered from the members' own records, and the series may have further members that aren't given here. A pair of members is compared in the methods that have both. The methods disagree on it if two put it in opposite orders, each by more than any stated margin, and it's otherwise too close to tell if one is within that margin. Signs are counted likewise. A percentage is null where the mean size is within the margin. Agreement between methods doesn't show that they're right.", "quantities": [{"quantity": "the barrier from the lowest earlier minimum on the surface to the saddle, in eV", "methods_and_checks": ["Plane-wave PAW DFT on slabs in the DFT code, with no zero-point terms. A learned potential proposed the structures, r²SCAN+rVV10 converged them, and any other method is a single point on those. This sort of step missed our check against measurements. Against 4 measured apparent activation energies, of silanes with silica's OH and of water with Al–CH₃, with zero-point terms added, r²SCAN+rVV10 was off by 0.27 eV on average (31% of their mean size), and too low in 2. On the same structures the error was 0.26 eV (30%) in HSE06-D3(BJ), 0.28 eV (33%) in rev-vdW-DF2, 0.48 eV (56%) in RPBE. Of 5 differences over 0.3 eV between those cases, r²SCAN+rVV10 had the right sign in 3, and was off by 0.45 eV (55%) on average. One reference was measured in supercritical CO₂, and one is our slope through two measured rates. No barrier of a metal precursor, or on a nitride, was checked. As a rough test of energies, one molecule's ligand exchanges in r²SCAN+rVV10 released this share of a whole cycle's measured heat, which includes the film's condensation: 72% for Al₂O₃. RPBE has no dispersion term, so can put a state that dispersion binds, as it does a large adsorbed molecule, far too high. The methods' agreement is therefore also counted without it."], "members": [{"member": "amorphous SiO₂ with 4.1 OH per nm²", "note": "Its own record lists a doubt. Its step draws two distant sites together, and its energies may be far lower at a closer pair. Its first exchange was kept to paired silanols, and so may be at another site than that exchange's own record has. It lies at whichever site of one amorphous patch its own search chose, so a difference from another member can be that of their sites.", "r²SCAN+rVV10": 2.36, "HSE06-D3(BJ)": 2.74, "rev-vdW-DF2": 2.46, "RPBE": 3.57, "ωB97M-V": 2.35}, {"member": "hydroxylated monoclinic HfO₂(-111), with 2.3 terminal OH and 2.3 bridging OH per nm²", "r²SCAN+rVV10": 1.35, "HSE06-D3(BJ)": 1.43, "rev-vdW-DF2": 1.31, "RPBE": 1.42, "ωB97M-V": 1.52}], "agreement": {"margin": 0.03, "all methods but RPBE": {"on_each_member's_sign": {"agree": 2, "disagree": 0}, "on_each_pair's_order": {"agree": 1, "disagree": 0}}, "all methods": {"on_each_member's_sign": {"agree": 2, "disagree": 0}, "on_each_pair's_order": {"agree": 1, "disagree": 0}}, "HSE06-D3(BJ) against r²SCAN+rVV10": {"on_each_member's_sign": {"agree": 2, "disagree": 0}, "on_each_pair's_order": {"agree": 1, "disagree": 0}, "mean_difference": 0.23, "mean_absolute_difference_as_percent_of_the_mean_size": 12.4, "mean_absolute_difference_in_changes_between_members_as_percent_of_their_mean_size": 29.7}, "rev-vdW-DF2 against r²SCAN+rVV10": {"on_each_member's_sign": {"agree": 2, "disagree": 0}, "on_each_pair's_order": {"agree": 1, "disagree": 0}, "mean_difference": 0.03, "mean_absolute_difference_as_percent_of_the_mean_size": 3.8, "mean_absolute_difference_in_changes_between_members_as_percent_of_their_mean_size": 13.9}, "ωB97M-V against r²SCAN+rVV10": {"on_each_member's_sign": {"agree": 2, "disagree": 0}, "on_each_pair's_order": {"agree": 1, "disagree": 0}, "mean_difference": 0.08, "mean_absolute_difference_as_percent_of_the_mean_size": 4.9, "mean_absolute_difference_in_changes_between_members_as_percent_of_their_mean_size": 17.8}, "RPBE against r²SCAN+rVV10": {"on_each_member's_sign": {"agree": 2, "disagree": 0}, "on_each_pair's_order": {"agree": 1, "disagree": 0}, "mean_difference": 0.64, "mean_absolute_difference_as_percent_of_the_mean_size": 34.5, "mean_absolute_difference_in_changes_between_members_as_percent_of_their_mean_size": 112.9}}}, {"quantity": "the largest rise on the whole way from the reactants to the products, any desorption included, in eV", "methods_and_checks": ["Plane-wave PAW DFT on slabs in the DFT code, with no zero-point terms. A learned potential proposed the structures, r²SCAN+rVV10 converged them, and any other method is a single point on those. This sort of step missed our check against measurements. Against 4 measured apparent activation energies, of silanes with silica's OH and of water with Al–CH₃, with zero-point terms added, r²SCAN+rVV10 was off by 0.27 eV on average (31% of their mean size), and too low in 2. On the same structures the error was 0.26 eV (30%) in HSE06-D3(BJ), 0.28 eV (33%) in rev-vdW-DF2, 0.48 eV (56%) in RPBE. Of 5 differences over 0.3 eV between those cases, r²SCAN+rVV10 had the right sign in 3, and was off by 0.45 eV (55%) on average. One reference was measured in supercritical CO₂, and one is our slope through two measured rates. No barrier of a metal precursor, or on a nitride, was checked. As a rough test of energies, one molecule's ligand exchanges in r²SCAN+rVV10 released this share of a whole cycle's measured heat, which includes the film's condensation: 72% for Al₂O₃. RPBE has no dispersion term, so can put a state that dispersion binds, as it does a large adsorbed molecule, far too high. The methods' agreement is therefore also counted without it."], "members": [{"member": "amorphous SiO₂ with 4.1 OH per nm²", "note": "Its own record lists a doubt. Its step draws two distant sites together, and its energies may be far lower at a closer pair. Its first exchange was kept to paired silanols, and so may be at another site than that exchange's own record has. It lies at whichever site of one amorphous patch its own search chose, so a difference from another member can be that of their sites.", "r²SCAN+rVV10": 2.36, "HSE06-D3(BJ)": 2.74, "rev-vdW-DF2": 2.46, "RPBE": 3.57, "ωB97M-V": 2.35}, {"member": "hydroxylated monoclinic HfO₂(-111), with 2.3 terminal OH and 2.3 bridging OH per nm²", "r²SCAN+rVV10": 1.47, "HSE06-D3(BJ)": 1.5, "rev-vdW-DF2": 1.31, "RPBE": 1.42, "ωB97M-V": 1.62}], "agreement": {"margin": 0.03, "all methods but RPBE": {"on_each_member's_sign": {"agree": 2, "disagree": 0}, "on_each_pair's_order": {"agree": 1, "disagree": 0}}, "all methods": {"on_each_member's_sign": {"agree": 2, "disagree": 0}, "on_each_pair's_order": {"agree": 1, "disagree": 0}}, "HSE06-D3(BJ) against r²SCAN+rVV10": {"on_each_member's_sign": {"agree": 2, "disagree": 0}, "on_each_pair's_order": {"agree": 1, "disagree": 0}, "mean_difference": 0.205, "mean_absolute_difference_as_percent_of_the_mean_size": 10.7, "mean_absolute_difference_in_changes_between_members_as_percent_of_their_mean_size": 39.3}, "rev-vdW-DF2 against r²SCAN+rVV10": {"on_each_member's_sign": {"agree": 2, "disagree": 0}, "on_each_pair's_order": {"agree": 1, "disagree": 0}, "mean_difference": -0.03, "mean_absolute_difference_as_percent_of_the_mean_size": 6.8, "mean_absolute_difference_in_changes_between_members_as_percent_of_their_mean_size": 29.2}, "ωB97M-V against r²SCAN+rVV10": {"on_each_member's_sign": {"agree": 2, "disagree": 0}, "on_each_pair's_order": {"agree": 1, "disagree": 0}, "mean_difference": 0.07, "mean_absolute_difference_as_percent_of_the_mean_size": 4.2, "mean_absolute_difference_in_changes_between_members_as_percent_of_their_mean_size": 18.0}, "RPBE against r²SCAN+rVV10": {"on_each_member's_sign": {"agree": 2, "disagree": 0}, "on_each_pair's_order": {"agree": 1, "disagree": 0}, "mean_difference": 0.58, "mean_absolute_difference_as_percent_of_the_mean_size": 32.9, "mean_absolute_difference_in_changes_between_members_as_percent_of_their_mean_size": 141.6}}}, {"quantity": "the reaction energy, in eV", "methods_and_checks": ["Plane-wave PAW DFT on slabs in the DFT code, with no zero-point terms. A learned potential proposed the structures, r²SCAN+rVV10 converged them, and any other method is a single point on those. This sort of step missed our check against measurements. Against 4 measured apparent activation energies, of silanes with silica's OH and of water with Al–CH₃, with zero-point terms added, r²SCAN+rVV10 was off by 0.27 eV on average (31% of their mean size), and too low in 2. On the same structures the error was 0.26 eV (30%) in HSE06-D3(BJ), 0.28 eV (33%) in rev-vdW-DF2, 0.48 eV (56%) in RPBE. Of 5 differences over 0.3 eV between those cases, r²SCAN+rVV10 had the right sign in 3, and was off by 0.45 eV (55%) on average. One reference was measured in supercritical CO₂, and one is our slope through two measured rates. No barrier of a metal precursor, or on a nitride, was checked. As a rough test of energies, one molecule's ligand exchanges in r²SCAN+rVV10 released this share of a whole cycle's measured heat, which includes the film's condensation: 72% for Al₂O₃. RPBE has no dispersion term, so can put a state that dispersion binds, as it does a large adsorbed molecule, far too high. The methods' agreement is therefore also counted without it."], "members": [{"member": "amorphous SiO₂ with 4.1 OH per nm²", "note": "Its own record lists a doubt. Its step draws two distant sites together, and its energies may be far lower at a closer pair. Its first exchange was kept to paired silanols, and so may be at another site than that exchange's own record has. It lies at whichever site of one amorphous patch its own search chose, so a difference from another member can be that of their sites.", "r²SCAN+rVV10": 0.22, "HSE06-D3(BJ)": 0.35, "rev-vdW-DF2": 0.3, "RPBE": -0.18, "ωB97M-V": 0.15}, {"member": "hydroxylated monoclinic HfO₂(-111), with 2.3 terminal OH and 2.3 bridging OH per nm²", "r²SCAN+rVV10": 1.47, "HSE06-D3(BJ)": 1.5, "rev-vdW-DF2": 1.24, "RPBE": -0.09, "ωB97M-V": 1.62}], "agreement": {"margin": 0.03, "all methods but RPBE": {"on_each_member's_sign": {"agree": 2, "disagree": 0}, "on_each_pair's_order": {"agree": 1, "disagree": 0}}, "all methods": {"on_each_member's_sign": {"agree": 0, "disagree": 2}, "on_each_pair's_order": {"agree": 1, "disagree": 0}}, "HSE06-D3(BJ) against r²SCAN+rVV10": {"on_each_member's_sign": {"agree": 2, "disagree": 0}, "on_each_pair's_order": {"agree": 1, "disagree": 0}, "mean_difference": 0.08, "mean_absolute_difference_as_percent_of_the_mean_size": 9.5, "mean_absolute_difference_in_changes_between_members_as_percent_of_their_mean_size": 8.0}, "rev-vdW-DF2 against r²SCAN+rVV10": {"on_each_member's_sign": {"agree": 2, "disagree": 0}, "on_each_pair's_order": {"agree": 1, "disagree": 0}, "mean_difference": -0.075, "mean_absolute_difference_as_percent_of_the_mean_size": 18.3, "mean_absolute_difference_in_changes_between_members_as_percent_of_their_mean_size": 24.8}, "ωB97M-V against r²SCAN+rVV10": {"on_each_member's_sign": {"agree": 2, "disagree": 0}, "on_each_pair's_order": {"agree": 1, "disagree": 0}, "mean_difference": 0.04, "mean_absolute_difference_as_percent_of_the_mean_size": 13.0, "mean_absolute_difference_in_changes_between_members_as_percent_of_their_mean_size": 17.6}, "RPBE against r²SCAN+rVV10": {"on_each_member's_sign": {"agree": 0, "disagree": 2}, "on_each_pair's_order": {"agree": 1, "disagree": 0}, "mean_difference": -0.98, "mean_absolute_difference_as_percent_of_the_mean_size": 116.0, "mean_absolute_difference_in_changes_between_members_as_percent_of_their_mean_size": 92.8}}}]}